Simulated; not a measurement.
{"formula": "ScInTe3", "space_group": "Cmc2_1", "property": "point defect", "of": {"defect": "In on Sc's site"}, "method": {"name": "DD-RSH-CAM supercell at one k-point, with the atoms held where r²SCAN+rVV10 left them after a search in PBEsol, and corrected for its size", "program": "VASP 6.6.1, with our DFT code for the band gap and the permittivities, and pydefect 0.10.1 for the correction", "known_error": "This sort of defect wasn't checked systematically, but donors' levels deeper than 0.1 eV were 0.4 eV from measured ones on average, and anion vacancies' 0.2 eV."}, "notes": ["Charges from +2 to −2 were calculated, in a supercell of 50 atoms whose images lie 11.1 Å apart. There, at one mean-value k-point, away from Γ, VASP relaxed 16 defect structures with PBEsol, and then, with r²SCAN+rVV10, the best at each charge that the defect held. A relaxation stops, often at its first step in the second functional, once it is predicted to gain under 4 meV more in the first or 8 meV in the second, and that gain is counted. One that runs out of steps may have up to 50 meV left. The size correction (after Kumagai and Oba) uses a static permittivity of 9.3 to 18.2 by axis.", "An electron that might trap itself beside it wasn't sought. Only the nearest neighbours are listed, so longer bonds may be left out.", "The remaining notes are on the crystal's structure and ground state.", "Without spin–orbit coupling, a narrow gap in r²SCAN+rVV10 of a compound of Sb, Te, Hg or Tl can be too wide as well as too narrow.", "With spin–orbit coupling a gap in r²SCAN+rVV10 is usually too narrow, so it needn't be nearer the real one than the gap without."], "caution": "Some of these results are doubtful; see the notes after them.", "structure": {"cell": {"a": 4.281, "b": 21.829, "c": 7.065}, "sites": [["Sc", "4a", 0, 0.1675, 0], ["In", "4a", 0, 0.3809, 0.0804], ["Te", "4a", 0, 0.0582, 0.7542], ["Te", "4a", 0, 0.2683, 0.2816], ["Te", "4a", 0, 0.3964, 0.695]], "relaxed_in": "r²SCAN+rVV10", "starting_structure": "a calculated one from the Alexandria database"}, "values": {"host_band_gap_eV": 1.33, "stable_charges": [0, -1], "transition_levels": [{"charges": "0/-1", "above_valence_band_eV": 1.26, "below_conduction_band_eV": 0.07}]}, "ground_state": {"method": "r²SCAN+rVV10", "program": "our DFT code", "energy_above_hull_meV_per_atom": 18, "magnetic_order": "none"}, "notes_on_the_results": {"notes": ["VASP then ran DD-RSH-CAM on three of the defect's structures and on the perfect cell, with the atoms held. Those are the states that were stable in r²SCAN or might become so, and the hybrid hasn't tested any other charge. The valence-band top is the perfect cell's highest level, moved by r²SCAN's step from its k-point to the true top, and the gap of 1.3 eV is DD-RSH-CAM's by our DFT code. These values leave out spin–orbit coupling, which narrows the ground state's gap by 0.27 eV. DD-RSH-CAM's share of exact exchange falls from 100% at short range to 10% at long range, which is the inverse of the crystal's electronic permittivity, and is half way between at 0.4 Å.", "As the Fermi level rises through the gap, the defect's charge goes from 0 to −1. (0/−1) lies 1.26 eV above the valence-band top and 0.07 eV below the conduction-band bottom. No positive state was found to be stable in the gap.", "Counting from the valence-band top, the study from r²SCAN+rVV10's energies, in HSE06's gap of 1.2 eV, has (0/−1) at 1.03 eV. That puts (0/−1) 0.13 eV below HSE06's conduction-band bottom.", "At a charge of 0, it has 6 Te at 2.90 to 3.10 Å, where Sc had 6 Te at 2.90 to 2.99 Å. At a charge of −1, with one unpaired electron and 33% of the atoms' spin on one In, it has 6 Te at 2.94 to 3.19 Å, where Sc had 6 Te at 2.90 to 2.99 Å.", "The level (0/−1) lies so near the conduction-band bottom that the charge −1 may not be stable."]}, "run_times": {"this_property": ["Our DFT code, r²SCAN DFPT permittivity and Born charges with their ground state (10 atoms, 60 k-points, 630-point k-mesh for the density and further k-points of its own for the field's response): 88 s on 16 vCPUs (AMD EPYC).", "Our DFT code, RPA@r²SCAN dielectric matrix at one q-point with its ground state (10 atoms, 4 k-points, 1,377 empty bands, 150 eV screening cutoff): 44 s on 16 vCPUs (AMD EPYC).", "Our DFT code, DD-RSH-CAM single point (10 atoms, 80 k-points): 69 s on 32 vCPUs (AMD EPYC).", "Our DFT code, r²SCAN single point, 2 runs (10 atoms): 9 s (36 k-points) and 17 s (120 k-points) on 4 vCPUs (AMD EPYC 9R45).", "Our DFT code, r²SCAN single point with band energies (10 atoms, 60 k-points, bands at 103 k-points): 14 s on 16 vCPUs (AMD EPYC).", "Our DFT code, r²SCAN single point with band energies, 2 runs (10 atoms): 17 s (60 k-points, bands at 16 k-points) and 19 s (80 k-points, bands at 4 k-points) on 4 vCPUs.", "Our DFT code, HSE06 single point (10 atoms, 80 k-points): 1.8 min on 32 vCPUs (AMD EPYC).", "Our DFT code, r²SCAN DFPT Γ-point phonons, permittivity and Born charges with their ground state (10 atoms, 60 k-points, 240-point k-mesh for the density and further k-points of its own for the field's response): 16 min on 4 vCPUs (Intel Xeon Platinum 8488C).", "pydefect, finite-size charge corrections, 17 runs: 2 to 3 s each on 4 vCPUs, summing to 36 s.", "Its runs, timed or not, include those on the perfect crystal, and the semilocal search for the defect's structures."]}}